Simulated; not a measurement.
{"formula": "KFeRhSe3", "space_group": "P-1", "property": "magnetic ground state among collinear orders", "method": {"name": "r²SCAN", "program": "dft", "known_error": "On insulators without a U in our tests, it told rightly whether a magnet has a net moment or is an antiferromagnet in 124 of 135, missed measured ordered moments by 0.4 μB on average, and gave an order to 9 of 22 that really have none. Its competing phases and elements may have used any of our builds. Put on one zero, their energies agreed within 0.13 meV per atom in nine of ten, but about one magnetic run in fifty ended in another state."}, "notes": ["The moments are spins alone, and a site's is that within a sphere whose radius is about 0.4 of its atom's shortest bond.", "A label such as Se3 counts that element's sites, in the structure's order.", "r²SCAN's large moments can open a gap in a chalcogenide or pnictide of Fe, Co or Ni that is really a metal, as FeSe is, though a real gap may also be over twice as wide."], "caution": "Some of these results are doubtful; see the notes after them.", "values": {"magnetic_order": "antiferromagnetic", "kind_of_order_is_decided_in_this_method": true, "net_moment_μB_per_formula_unit": 0.0, "site_moments_μB": {"Fe": [3.18, -3.18], "Se3": [0.07, -0.07], "Se1": [0.04, -0.04]}, "list_of_orders": [{"order": "spins opposed in 1/4 of the Fe–Fe pairs at 2.61 Å, 1/4 at 8.13 Å and 3/4 at 8.42 Å", "energy_meV_per_magnetic_atom": -15.0}, {"order": "spins opposed in none of the Fe–Fe pairs at 2.61 Å, all at 8.13 Å and all at 8.42 Å", "energy_meV_per_magnetic_atom": -4.0}, {"order": "spins opposed in none of the Fe–Fe pairs at 2.61 Å, none at 8.13 Å and all at 8.42 Å", "energy_meV_per_magnetic_atom": -3.6}, {"order": "parallel spins", "energy_meV_per_magnetic_atom": 0}, {"order": "the ground state's order (spins opposed in half of the Fe–Fe pairs at 2.61 Å, half at 8.13 Å and half at 8.42 Å)", "energy_meV_per_magnetic_atom": 25}, {"order": "spins opposed in all of the Fe–Fe pairs at 2.61 Å, all at 8.13 Å and all at 8.42 Å", "energy_meV_per_magnetic_atom": 242}]}, "structure": {"cell": {"a": 3.821, "b": 8.394, "c": 9.502, "alpha": 112.98, "beta": 91.46, "gamma": 90.77}, "sites": [["K", "2i", 0.245, 0.2767, 0.2545], ["Fe", "2i", 0.2835, 0.4135, 0.9029], ["Rh", "2i", 0.2348, 0.8289, 0.3473], ["Se", "2i", 0.2207, 0.7354, 0.0507], ["Se", "2i", 0.2567, 0.9686, 0.6299], ["Se", "2i", 0.2669, 0.3702, 0.6389]], "relaxed_in": "r²SCAN", "starting_structure": "a calculated one from the Alexandria database"}, "ground_state": {"method": "r²SCAN", "program": "dft", "energy_above_hull_meV_per_atom": 17}, "notes_on_the_results": {"notes": ["By their coarse meshes of k-points, the list's energies can be several meV off.", "The crystal's relaxation began in space group P2_1/m with 12 atoms in the primitive cell, and didn't keep that symmetry.", "Spins are parallel out to 2.44 Å, and opposed in all of the Fe–Fe pairs at 2.90 Å and in all at 3.82 Å. The spins form alternating (1 0 −2) layers, 2.9 Å apart.", "This is the lowest state found from 11 collinear starts. The list's distances and energies, per Fe, are from rougher runs with fewer k-points, on the structure relaxed from parallel spins. With the two compared states relaxed and with the full k-points, this state lies 82 meV per Fe below parallel spins. The order that is lowest in the list ends 6.0 meV per Fe above this one. The list leaves out further states, from +0.5 up. In the list, the states at −4.0, −3.6 and 0 are metals.", "By our own fit to the orders' energies, the couplings compete. So a non-collinear order, which this search leaves out, may be lower on the undistorted crystal, although this order's distortion can make up for that.", "This order ends lower than in the list, after a relaxation that strains the crystal by up to 2.0% and shifts atoms by up to 0.14 Å."]}}